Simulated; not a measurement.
{"formula": "Ti2V11", "space_group": "R-3m", "property": "orbital make-up of the electronic states", "method": {"name": "r²SCAN, with Löwdin's projections of the states", "program": "our DFT code", "known_error": "In our tests on 61 crystals, our DFT code and VASP agreed within 0.05 eV on a centre and 1 point on a share nine times in ten, but another choice of orbitals often changes a share by 10 to 60% of itself, and typically moves a centre by 0.1 eV, or by 0.3 for an early metal's d and 0.7 for a metal's p."}, "notes": ["Our DFT code projects the states on free atoms' orbitals, made orthogonal by Löwdin's method, and our own script averages over energy, so counts and shares are approximate.", "A shell's centre is the mean energy of the middle 80% of its filled states, over all its element's atoms, and its marks are the means around their 10% and 90% points. Its count includes its share of the bonds, so a formally empty shell has one too.", "Energies are from the Fermi level, and states are counted down to −17 eV. A shell may have gaps between its marks, so its centre is a mean and needn't be a level. Weight in a distant band can pull a mark far out, and the centre too.", "Densities of states are of both spins, and are converged to about 5%, except beside narrow peaks and in dips. Those at the Fermi level are averaged over about 0.1 eV, so beside a steep edge they take in its tail.", "The rest of the states lies in shells that aren't named, such as most elements' outer s, or in no orbital, as between the atoms. Most metals' empty p shells aren't projected on, so their neighbours' counts and shares take in part of that weight.", "The remaining notes are on the crystal's structure and ground state.", "r²SCAN can give a metal moments that are too large, or that the real one lacks, and can choose the wrong order."], "structure": {"cell": {"a": 4.875, "c": 26.998}, "sites": [["Ti", "6c", 0, 0, 0.1669], ["V", "3a", 0, 0, 0], ["V", "6c", 0, 0, 0.351], ["V", "6c", 0, 0, 0.4554], ["V", "18h", 0.1642, 0.8358, 0.7402]], "relaxed_in": "r²SCAN", "starting_structure": "a calculated one from the Open Quantum Materials Database"}, "values": {"filled_shells": {"Ti 3d": {"electrons_per_atom": 2.9, "centre_eV": -1.0, "lower_mark_eV": -2.7, "upper_mark_eV": -0.2}, "V 3d": {"electrons_per_atom": 4.0, "centre_eV": -1.27, "lower_mark_eV": -2.8, "upper_mark_eV": -0.3}}, "states_at_the_fermi_level_per_eV_per_atom": 1.06, "mean_states_per_eV_per_atom_in_ranges_from_the_fermi_level": {"−1.5 to 0 eV": 1.83, "−0.3 to 0 eV": 1.49, "0 to 0.3 eV": 0.83, "0 to 1.5 eV": 0.98}, "shares_at_the_fermi_level_percent": {"V 3d": 69, "Ti 3d": 15, "the rest": 16}, "states_at_the_fermi_level_per_eV_per_atom_of_its_element": {"Ti 3d": 1.06, "V 3d": 0.87}}, "ground_state": {"method": "r²SCAN", "program": "our DFT code", "energy_above_hull_meV_per_atom": 94, "magnetic_order": "ferrimagnetic"}, "notes_on_the_results": {"notes": ["Within 1.5 eV of the Fermi level the density of states, per eV and atom and averaged over about 0.1 eV, is highest (2.63) at −0.65 eV. It stays above half of that from −1.13 to −0.08 eV. Within 1.5 eV of the Fermi level it is lowest (0.56) at +0.65 eV."]}, "run_times": {"this_property": ["Our DFT code, r²SCAN single point with density of states (13 atoms, 9×9×9 k-mesh, 16×16×16 k-mesh for the density of states, spin-polarised): 1.9 min on 16 vCPUs (AMD EPYC)."]}}